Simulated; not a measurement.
{"formula": "La2Pt3GaAl4", "space_group": "P-4m2", "property": "electric field gradients and quadrupole couplings", "method": {"name": "r²SCAN", "program": "dft", "known_error": "These runs use's own PAW data, which differ from the ground state's."}, "notes": ["The gradients are for atoms at rest. Vzz is the tensor's principal value of largest size. A coupling is the size of eQVzz/h, for the isotope's tabulated quadrupole moment Q (Stone, IAEA, INDC(NDS)-0833, 2021). A site's number counts its element's sites in the structure's order.", "Spin–orbit coupling is left out, which can move the gradients at and beside Pt. In our tests it moved some heavy elements' by next to nothing, and Bi's in Bi₂Se₃ by over half.", "At La, Ga, Al1, Al2 and Al3, a coarser mesh of k-points may change the gradient by up to a quarter, or by 0.04 × 10²¹ V/m² where it is small."], "caution": "Some of these results are doubtful; see the notes after them.", "structure": {"cell": {"a": 4.35, "c": 10.423}, "sites": [["La", "2g", 0, 0.5, 0.2483], ["Pt", "1a", 0, 0, 0], ["Pt", "2g", 0, 0.5, 0.6268], ["Ga", "1b", 0.5, 0.5, 0], ["Al", "1c", 0.5, 0.5, 0.5], ["Al", "1d", 0, 0, 0.5], ["Al", "2g", 0, 0.5, 0.866]], "relaxed_in": "r²SCAN", "starting_structure": "a calculated one from the Alexandria database"}, "values": {"sites": {"La": {"Vzz_1e21_V_per_m2": 7.49, "asymmetry": 0.52, "isotope": "139La", "quadrupole_coupling_size_MHz": 37.3, "highest_NQR_line_MHz": 7.77}, "Pt1": {"Vzz_1e21_V_per_m2": -8.27, "asymmetry": 0.0, "Vzz_axis": "along c"}, "Pt2": {"Vzz_1e21_V_per_m2": -2.21, "asymmetry": 0.97, "Vzz_axis": "at right angles to c"}, "Ga": {"Vzz_1e21_V_per_m2": -8.97, "asymmetry": 0.0, "isotope": "69Ga", "quadrupole_coupling_size_MHz": 37.1, "highest_NQR_line_MHz": 18.5}, "Al1": {"Vzz_1e21_V_per_m2": -0.09, "asymmetry": 0.0, "isotope": "27Al", "quadrupole_coupling_size_MHz": 0.324, "highest_NQR_line_MHz": 0.097}, "Al2": {"Vzz_1e21_V_per_m2": 0.28, "asymmetry": 0.0, "isotope": "27Al", "quadrupole_coupling_size_MHz": 1.0, "highest_NQR_line_MHz": 0.301}, "Al3": {"Vzz_1e21_V_per_m2": 1.04, "asymmetry": 0.3, "isotope": "27Al", "quadrupole_coupling_size_MHz": 3.7, "highest_NQR_line_MHz": 1.09}}}, "ground_state": {"method": "r²SCAN", "program": "dft", "energy_above_hull_meV_per_atom": 34, "magnetic_order": "none"}, "notes_on_the_results": {"notes": ["By Löwdin's projections in the DFT code, Pt1's d orbitals hold 9.04 electrons, and dxy + dx²−y² − (dxz + dyz)/2 − dz² is +0.01, with z along the axis of Vzz; Pt2's d orbitals hold 9.04 electrons, and dxy + dx²−y² − (dxz + dyz)/2 − dz² is 0.00, with z along the axis of Vzz. These counts move charge from anions to cations, so they compare only between sites with like neighbours, and to about 0.03 electron. A positive imbalance makes Vzz more positive, but uneven p orbitals, which aren't counted, often outweigh it.", "The gradient at Pt1 and Pt2 is what is left of large parts that cancel.", "We haven't compared a gradient at Pt1 and Pt2 with measurement, so the known error doesn't cover it.", "Where the asymmetry is near 1, Vzz's sign and axis say little."]}, "run_times": {"this_property": ["r²SCAN single point with electric field gradients (10 atoms, 1,960 k-points): 2.4 min on 4 vCPUs (Intel Xeon).", "r²SCAN single point with electric field gradients on a coarser k-mesh as a check (10 atoms, 968 k-points): 78 s on 4 vCPUs (Intel Xeon).", "r²SCAN single point (10 atoms, 432 k-points): 32 s on 4 vCPUs (AMD EPYC).", "Together these used 17 vCPU-minutes."]}}